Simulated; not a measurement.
{"material": "amorphous SiO₂/largely crystalline HfO₂ with an oxide layer of 50% Ca and 50% Ta", "family": "dipole layers between amorphous silica and largely crystalline hafnia", "design": {"dopant": "Ta", "codopant": "Ca", "share": 50}, "added_cations_1e14_per_cm2": {"Ca": 3.63, "Ta": 3.63}, "method": "Learned potentials made this structure. NEP89 quenched the two films, and PET-MAD relaxed them, and then, with every mass set to 25 u, melted the middle of the stack at 5000 K, held it at 3200 K for 4.5 ps, cooled it to 1400 K in 9 ps and then to 100 K, and relaxed it. r²SCAN at 500 eV (PAW, Γ point, dipole correction) then relaxed it for up to 12 steps, towards 0.12 eV/Å. Atoms tagged 0 stayed where the potentials put them, and those tagged 2 moved as one body. The undoped stacks' and crystalline oxides' values were calculated beforehand in the DFT code, with the same PAW files. A threshold shift is the vacuum step of a blank, which is the same stack with a layer of HfO₂, less this stack's.", "check_against_measurements": "This method missed its check: for six elements, differences between mean shifts were 0.32 V off, where 0.25 was allowed and predicting no change gives 0.44. That supports a large change's direction, and not its size. The other quantities are unchecked. No measured shift was compared for Ca.", "limits": "There is no silicon channel, gate metal or fixed charge, and the layer was put at the interface by hand. The potentials have no explicit long-range electrostatics. PET-MAD's energies favour large dipoles more than r²SCAN's do, so it probably exaggerates differences between layers. The slab's free faces can set its gap. The melt's height is fixed by an assumed volume for each oxide, which the added thickness mostly repeats.", "note": "This is one small glass. Its step scatters from glass to glass by 0.6 to 1.2 V, depending on the layer, so only the mean of many is a prediction. A state's shares are as the DFT code divides it among the atoms, and another division would give other shares.", "zero_of_the_shifts": "The blank only adds HfO₂ to HfO₂, which should shift nothing, yet its vacuum step lies 0.26 ± 0.05 V from that of the stack with no layer, for an unknown cause. So the zero of these shifts is unsure by about that much, and those from the blank were mostly more negative than the measured ones.", "threshold_shift_of_all_cells_V": {"mean": -0.554, "standard_error": 0.076, "cells": 128, "mean_from_the_stack_with_no_layer": -0.289}, "r2SCAN": {"vacuum_step_hafnia_less_silica_eV": -0.759, "slab_gap_eV": 4.278, "highest_filled_state_shares": {"Si": 0.0, "O": 0.96, "Hf": 0.04, "Ta": 0.0, "Ca": 0.0}, "lowest_empty_state_shares": {"Si": 0.01, "O": 0.34, "Hf": 0.02, "Ta": 0.61, "Ca": 0.01}, "threshold_shift_V": -0.842, "largest_force_left_eV_per_angstrom": 0.106, "dopants": {"Ca": {"effective_coordination_number": 4.61, "oxygen_bond_angstrom": 2.339, "share_of_its_oxygens_on_Si": 0.39, "share_of_its_oxygens_on_Hf": 0.56}, "Ta": {"effective_coordination_number": 4.82, "oxygen_bond_angstrom": 1.931, "share_of_its_oxygens_on_Si": 0.26, "share_of_its_oxygens_on_Hf": 0.53}}, "Si_O_Si_bridges": 42, "oxygens_on_one_Si": 12, "O_O_bonds": 0}, "structure_from_the_learned_potentials": {"cell_angstrom": [10.5, 10.5, 29.0], "elements": "Si Si Si Si O Si O O O O O O O O Si O Si O O O O Si Si O Si O Si Si O Si O Si O O Si O O Si Si O Si O O O Si O Si O O O O O O O O Si O O O Si O O O O O O Si O O O Si O O O O Hf Hf Hf O O Hf O Hf O Hf O O Hf O O Hf Hf O O Hf Hf O O Hf Hf O O O O Hf O O Hf O Hf O O Hf O O O O O O O Hf O O O O Hf Hf O O O O O Hf Hf O O O O O O O O Hf Hf O O O O Ta O Ca Ta O O O O Ca Ta O O Ca O Ta Ca O O", "tags": "1011010101001010100110011001000000101001000111001101111100101101010111101222222221111221111221211111112211122121212122121112112122111222121222221111111111111111111111", "positions_angstrom": [[3.67, 0.292, 11.628], [0.029, 0.477, 6.174], [7.086, 2.469, 10.622], [1.294, 0.953, 9.774], [0.359, 4.674, 5.535], [0.202, 3.403, 11.187], [9.82, 3.483, 7.557], [6.908, 3.615, 11.741], [0.684, 6.24, 7.744], [6.978, 8.707, 11.518], [0.181, 1.954, 5.522], [3.672, 9.9, 7.826], [0.578, 6.919, 10.19], [10.15, 7.222, 5.546], [4.781, 3.783, 9.451], [7.643, 7.976, 5.624], [10.464, 5.836, 9.148], [6.54, 6.491, 7.422], [8.519, 3.264, 5.254], [4.467, 10.23, 10.323], [1.398, 8.328, 12.149], [5.299, 6.483, 8.434], [2.772, 0.63, 7.225], [5.736, 2.536, 9.768], [7.889, 9.971, 11.304], [7.267, 3.893, 7.476], [9.726, 9.904, 8.695], [3.219, 3.248, 12.045], [4.418, 3.445, 7.925], [9.18, 8.419, 6.05], [9.658, 9.838, 5.374], [4.358, 3.107, 6.355], [4.987, 6.878, 5.343], [2.139, 1.494, 8.453], [7.967, 3.917, 12.963], [1.559, 10.446, 6.382], [1.767, 8.68, 14.586], [0.732, 6.16, 6.114], [6.57, 6.749, 5.833], [5.19, 7.968, 9.1], [3.713, 6.039, 6.006], [9.44, 8.628, 7.669], [3.912, 6.239, 7.61], [8.299, 3.009, 9.666], [4.027, 9.112, 9.217], [3.626, 9.692, 12.79], [8.556, 4.02, 8.431], [9.779, 0.637, 7.618], [3.991, 1.795, 12.143], [7.479, 5.37, 13.48], [2.232, 6.563, 5.613], [0.176, 1.955, 10.384], [5.461, 5.304, 9.548], [8.904, 10.182, 12.602], [7.222, 1.0, 11.264], [1.943, 7.528, 10.861], [7.074, 5.351, 5.183], [8.817, 5.601, 8.754], [9.481, 3.758, 12.207], [9.993, 3.36, 5.946], [0.334, 4.465, 9.959], [2.118, 0.528, 11.117], [3.708, 4.437, 5.658], [0.657, 10.003, 9.41], [3.584, 1.677, 6.266], [3.174, 6.811, 11.742], [7.146, 3.866, 5.852], [3.61, 3.838, 10.565], [2.696, 8.326, 9.677], [8.63, 9.922, 9.843], [5.702, 8.94, 15.162], [5.812, 2.971, 5.621], [0.752, 2.838, 19.782], [0.794, 6.681, 23.764], [7.798, 6.68, 23.757], [4.297, 0.062, 22.286], [6.046, 2.726, 23.387], [7.797, 0.064, 22.288], [6.047, 4.197, 21.994], [9.549, 6.725, 21.801], [9.546, 2.726, 23.393], [3.642, 4.061, 13.366], [4.173, 9.619, 18.136], [8.356, 2.934, 19.194], [0.806, 9.608, 18.43], [6.048, 6.724, 21.801], [9.547, 4.197, 22.003], [4.306, 4.262, 18.508], [6.842, 8.182, 16.125], [7.714, 8.02, 19.224], [8.0, 9.369, 17.515], [7.797, 5.312, 22.284], [7.793, 3.874, 23.814], [9.534, 5.337, 18.238], [0.797, 5.314, 22.29], [8.067, 0.723, 14.217], [4.301, 2.81, 19.982], [9.866, 8.114, 17.706], [0.904, 4.283, 18.29], [2.563, 1.77, 19.704], [10.445, 2.652, 17.258], [6.039, 5.694, 18.117], [2.543, 1.477, 21.804], [2.546, 9.45, 22.003], [9.591, 1.532, 19.738], [0.742, 8.092, 19.893], [4.364, 0.282, 20.091], [0.795, 0.064, 22.29], [6.048, 1.474, 21.804], [6.103, 6.912, 19.738], [2.543, 6.728, 21.806], [7.776, 4.394, 16.467], [4.297, 5.312, 22.285], [6.172, 10.402, 18.189], [4.298, 6.679, 23.76], [4.505, 9.334, 16.193], [9.546, 9.448, 21.998], [4.298, 3.872, 23.812], [2.61, 0.37, 18.261], [6.048, 9.446, 21.997], [6.03, 1.449, 19.638], [7.758, 0.575, 20.277], [7.763, 5.579, 20.119], [0.796, 1.431, 23.765], [0.883, 10.432, 16.49], [9.57, 6.911, 19.532], [2.546, 2.726, 23.39], [0.871, 0.307, 20.157], [7.795, 9.122, 23.814], [0.794, 9.124, 23.815], [0.824, 5.581, 20.081], [4.31, 4.506, 16.266], [2.519, 6.994, 19.659], [2.545, 7.976, 23.391], [4.297, 9.121, 23.814], [0.797, 3.874, 23.817], [4.464, 8.063, 19.432], [7.797, 1.431, 23.763], [2.559, 5.654, 18.217], [4.296, 1.43, 23.759], [2.547, 4.198, 22.001], [9.546, 1.477, 21.807], [6.047, 7.974, 23.387], [9.546, 7.975, 23.387], [1.578, 3.281, 12.06], [6.06, 3.116, 18.323], [8.407, 0.069, 16.017], [2.764, 6.272, 14.548], [0.667, 1.636, 15.884], [6.351, 10.152, 14.312], [6.159, 6.841, 12.105], [3.0, 7.904, 13.48], [9.452, 0.039, 18.436], [2.651, 3.127, 18.113], [10.178, 1.302, 14.341], [1.296, 4.831, 16.167], [1.364, 7.173, 16.248], [2.851, 4.372, 15.156], [2.221, 2.49, 15.204], [2.409, 8.319, 17.976], [6.381, 5.811, 15.544], [7.792, 2.671, 13.983], [7.652, 4.411, 18.244], [0.67, 10.188, 13.028], [5.038, 7.763, 14.121], [4.312, 5.578, 20.149]]}, "structure_after_r2SCAN": {"cell_angstrom": [10.5, 10.5, 29.0], "elements": "Si Si Si Si O Si O O O O O O O O Si O Si O O O O Si Si O Si O Si Si O Si O Si O O Si O O Si Si O Si O O O Si O Si O O O O O O O O Si O O O Si O O O O O O Si O O O Si O O O O Hf Hf Hf O O Hf O Hf O Hf O O Hf O O Hf Hf O O Hf Hf O O Hf Hf O O O O Hf O O Hf O Hf O O Hf O O O O O O O Hf O O O O Hf Hf O O O O O Hf Hf O O O O O O O O Hf Hf O O O O Ta O Ca Ta O O O O Ca Ta O O Ca O Ta Ca O O", "tags": "1011010101001010100110011001000000101001000111001101111100101101010111101222222221111221111221211111112211122121212122121112112122111222121222221111111111111111111111", "positions_angstrom": [[3.722, 0.366, 11.579], [0.029, 0.477, 6.174], [7.127, 2.533, 10.63], [1.297, 0.961, 9.782], [0.359, 4.674, 5.535], [0.274, 3.453, 11.132], [9.82, 3.483, 7.557], [6.953, 3.778, 11.636], [0.684, 6.24, 7.744], [7.092, 8.798, 11.494], [0.181, 1.954, 5.522], [3.672, 9.9, 7.826], [0.576, 6.94, 10.21], [10.15, 7.222, 5.546], [4.83, 3.78, 9.426], [7.643, 7.976, 5.624], [10.475, 5.854, 9.146], [6.54, 6.491, 7.422], [8.519, 3.264, 5.254], [4.505, 10.248, 10.29], [1.484, 8.415, 12.14], [5.299, 6.483, 8.434], [2.772, 0.63, 7.225], [5.772, 2.527, 9.773], [8.001, 10.061, 11.305], [7.267, 3.893, 7.476], [9.726, 9.904, 8.695], [3.27, 3.31, 11.951], [4.418, 3.445, 7.925], [9.18, 8.419, 6.05], [9.658, 9.838, 5.374], [4.358, 3.107, 6.355], [4.987, 6.878, 5.343], [2.139, 1.494, 8.453], [8.047, 4.143, 12.815], [1.559, 10.446, 6.382], [1.961, 8.694, 14.544], [0.732, 6.16, 6.114], [6.57, 6.749, 5.833], [5.186, 7.956, 9.132], [3.713, 6.039, 6.006], [9.44, 8.628, 7.669], [3.912, 6.239, 7.61], [8.336, 2.985, 9.641], [4.032, 9.122, 9.211], [3.723, 9.81, 12.771], [8.556, 4.02, 8.431], [9.779, 0.637, 7.618], [4.055, 1.872, 12.062], [7.614, 5.634, 13.227], [2.232, 6.563, 5.613], [0.208, 1.992, 10.378], [5.513, 5.301, 9.529], [9.12, 10.279, 12.498], [7.345, 1.126, 11.394], [1.951, 7.582, 10.847], [7.074, 5.351, 5.183], [8.817, 5.601, 8.754], [9.542, 3.917, 12.08], [9.993, 3.36, 5.946], [0.421, 4.474, 9.875], [2.165, 0.564, 11.095], [3.708, 4.437, 5.658], [0.643, 10.013, 9.431], [3.584, 1.677, 6.266], [3.239, 6.882, 11.663], [7.146, 3.866, 5.852], [3.602, 3.865, 10.456], [2.678, 8.366, 9.634], [8.584, 10.045, 9.78], [5.966, 9.161, 14.831], [5.812, 2.971, 5.621], [1.175, 3.176, 19.551], [1.193, 7.037, 23.346], [8.196, 7.037, 23.338], [4.696, 0.418, 21.868], [6.445, 3.083, 22.968], [8.195, 0.42, 21.87], [6.445, 4.553, 21.576], [9.948, 7.082, 21.383], [9.944, 3.082, 22.975], [3.806, 4.203, 13.173], [4.505, 9.953, 17.751], [8.606, 3.264, 18.992], [1.171, 9.914, 18.002], [6.446, 7.081, 21.383], [9.946, 4.554, 21.584], [4.686, 4.558, 18.13], [7.134, 8.46, 15.798], [8.072, 8.356, 18.866], [8.303, 9.68, 17.187], [8.196, 5.668, 21.865], [8.191, 4.23, 23.396], [9.94, 5.629, 17.913], [1.196, 5.67, 21.871], [8.228, 1.03, 13.934], [4.703, 3.133, 19.579], [10.216, 8.373, 17.319], [1.253, 4.544, 18.055], [2.959, 2.06, 19.302], [10.694, 2.762, 17.238], [6.413, 6.001, 17.731], [2.942, 1.834, 21.386], [2.944, 9.806, 21.584], [9.981, 1.872, 19.272], [1.115, 8.431, 19.488], [4.729, 0.632, 19.66], [1.193, 0.42, 21.871], [6.447, 1.83, 21.385], [6.459, 7.252, 19.339], [2.942, 7.084, 21.387], [8.224, 4.776, 16.14], [4.695, 5.669, 21.867], [6.525, 10.728, 17.79], [4.697, 7.035, 23.341], [4.782, 9.62, 15.831], [9.944, 9.805, 21.579], [4.696, 4.228, 23.394], [2.935, 0.692, 17.8], [6.446, 9.802, 21.579], [6.454, 1.795, 19.225], [8.157, 0.864, 19.845], [8.138, 5.928, 19.699], [1.195, 1.788, 23.346], [1.106, 10.758, 15.989], [9.942, 7.255, 19.15], [2.945, 3.082, 22.971], [1.257, 0.633, 19.712], [8.194, 9.479, 23.396], [1.192, 9.48, 23.397], [1.224, 5.932, 19.704], [4.69, 4.682, 15.959], [2.902, 7.322, 19.244], [2.944, 8.333, 22.972], [4.696, 9.477, 23.395], [1.195, 4.23, 23.398], [4.835, 8.398, 19.028], [8.195, 1.787, 23.345], [2.878, 5.962, 17.793], [4.694, 1.786, 23.34], [2.945, 4.555, 21.582], [9.945, 1.833, 21.389], [6.446, 8.331, 22.968], [9.944, 8.331, 22.969], [1.64, 3.362, 12.021], [6.439, 3.433, 17.883], [8.671, 0.389, 15.687], [3.023, 6.359, 14.434], [0.838, 2.003, 15.607], [6.574, 10.383, 13.977], [6.229, 6.91, 11.854], [3.179, 7.988, 13.381], [9.807, 0.285, 18.054], [3.008, 3.433, 17.746], [10.338, 1.729, 14.058], [1.468, 4.827, 15.884], [1.474, 7.184, 16.078], [3.136, 4.476, 14.985], [2.503, 2.596, 14.937], [2.764, 8.621, 17.586], [6.656, 6.097, 15.285], [7.842, 2.97, 13.896], [8.02, 4.73, 17.912], [0.809, 10.221, 13.253], [5.265, 7.914, 13.902], [4.684, 5.924, 19.727]]}, "run_times": ["melt and quench of 2 cells with the learned potential PET-MAD, 64 runs (166 atoms): 2,098 to 5,606 s each on 4 vCPUs (AMD EPYC, Intel Xeon).", "r²SCAN relaxation, 128 runs (166 atoms): 123 to 838 s each on 16 vCPUs (AMD EPYC, Intel Xeon).", "HSE06 single point, 4 runs (166 atoms): 647 to 908 s each on 16 vCPUs (AMD EPYC, Intel Xeon)."]}